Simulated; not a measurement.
{"property": "capture of carriers at a defect's level", "host": "bixbyite In₂O₃", "formula": "In2O3", "space_group": "Ia-3", "defect": "Re on a site of In", "symbol": "Re_In", "level": "(+2/+1)", "lies_on": "site 1 of In's 2 kinds (6 O at a mean 2.18 Å in the crystal)", "method": "Every value is calculated by DFT, and not measured, in our plane-wave PAW DFT code. Each is under its method's name: the screened hybrid HSE06; DD-r²SCAN, which is r²SCAN with a share of 1/ε∞ = 0.232 of unscreened exact exchange; the middle-range hybrid HISS; or plain r²SCAN, whose gap is too narrow. The cell has 160 sites, on r²SCAN's lattice, with one mean-value k-point and smooth cutoffs centred on 510 eV (HSE06 and HISS) and 540 eV (DD-r²SCAN and r²SCAN). Each charge's start came from a search of many sites, shapes and spins in r²SCAN and HSE06. HSE06 relaxed those starts. To find two states that a downhill path joins, one charge's structure is then given the other charge and relaxed. Each method relaxed both states at those spins, and followed each along the line through the minima, with closed shells kept unpolarised. Lower electronic states were searched for at both minima's structures, and not at the other points. The points take a looser SCF tolerance than the default, which moved a test's energy by under 0.2 meV. Where the carrier leaves its orbital on the defect, the difference of the two curves is extended as a straight line. Levels have Kumagai and Oba's correction (Phys. Rev. B 89, 195205), and count from that method's own band edges. The ions beyond the cell are added, as a second vibration that a point charge displaces, to the relaxation energies, Huang–Rhys factors, light, barriers and cross-sections. Cross-sections follow Alkauskas, Yan and Van de Walle (Phys. Rev. B 90, 075202), on each method's anharmonic curves. All take HSE06's electron–phonon coupling with the bands within 26 meV of the edge, uncorrected for the cell's charge, and a point charge's Sommerfeld factor at HSE06's harmonic mean mass. That analysis is by our own code. There is no spin–orbit coupling, dispersion term, vibrational entropy or narrowing of the gap by vibrations.", "lab_check": {"result": "This kind missed most of the marks that were set before it was compared with measurements. Only its levels passed. The figures are HSE06's, mostly for Si, Ge and GaN, and no gate oxide or silicon nitride was checked.", "levels": "Passed in HSE06 and DD-r²SCAN, and missed in the other two. 55 of 57 were found, and missed by 0.13 eV on average (10% of the gap), and by up to 0.67. DD-r²SCAN's missed by 0.13, HISS's by 0.18 and r²SCAN's by 0.28. Differences within a host missed by 0.14 eV, which is 90% of their mean size, though those over 0.2 eV had the right sign in 93% of pairs. The only three in oxides (Ga₂O₃ and ZnO) were all about 0.4 eV too shallow (34 to 71% of their depth). HSE06's gaps of GaN and AlN are 8% too narrow, and the other hybrids' 5 to 16% too wide. Oxides' gaps may be further off.", "relaxation_energies": "Missed. 20 were too large by 0.17 eV on average (53% of the measured mean), as an offset and not a factor, and the other hybrids' were larger still. In GaN about 0.07 eV of that comes from how the measured ones are defined. Changes within a host were good to 28%, and those over 0.1 eV had the right sign in 96% of pairs. Ten phonon energies were 37% too low, largely as they leave out the ions beyond the cell.", "light": "Missed. All 16 energies were too low, by 0.45 eV on average (17%; DD-r²SCAN's missed by 12% and HISS's by 11%) and by up to 1.3 in ZnO, though changes over 0.2 eV within a host all had the right sign. Ten widths in GaN were within 11% on average, but their order was unreliable.", "cross_sections": "Missed badly. 30 of 44 got a value. The 16 that release under three times their relaxation energy were off by a median factor of 10, and by up to 10⁵. The other 14 were off by a median factor of about 6,000, and by up to 10¹⁰ or more, nearly all too low, as were all 7 at attractive centres.", "barriers": "Missed. The cross-sections' own had a value for only 11, which missed by 0.02 eV on average, or as much as their size. Of the 16 classical barriers on the curves, 8 were under 0.1 eV, and the rest were 0.12 to 2.3 eV. So a high barrier or a small cross-section here doesn't show that the real capture is slow."}, "known_error": "A random sample, of 69 levels of 25 defects, was repeated in HSE06 in a cell about twice as large, at one k-point. In gaps over 2 eV the levels moved by 0.3% of the gap on average, the relaxation energies by 1.5% of their mean and the barriers by 5% of theirs. In narrower gaps those were 1.3%, 7% and 27%, the last mostly in a few cases. Cross-sections typically moved under twofold, but at worst by over 10⁵ (in Ge). By the later, fuller set of those repeats, about one in nine distances between the minima, and one in seven Huang–Rhys factors, moved by 10% or more. Searching 26 crossings in all coordinates changed their barriers by about 20% of their mean, and lowered 5 by over 0.1 eV. In a small cell, VASP's HSE06 repeated 172 sums of the two relaxation energies to 0.3% of their mean in the wider gaps, and to 0.5% in the narrower. In one more it ended in another electronic state, and was 55% higher. A barrier that rests on an extended curve is rough. Searching 47 defects again, with three times the random moves, found a state that was over 0.1 eV lower at 5 of their 154 stable charges (3%), all in oxides.", "definitions": "Q is the mass-weighted distance along the straight line from the higher charge's minimum (x = 0) to the lower's (x = 1). A charge's relaxation energy is its energy at the other's structure above its own minimum. Its phonon energy is from the cell's curvature along Q about that minimum, and its Huang–Rhys factor counts the phonons in its relaxation. A barrier on the curves is the least classical energy at which the two states meet, with the carrier at its band's edge. Tunnelling or a crossing off the line can make a real activation energy far lower, and a repulsive centre's field adds to it. Marcus's is (released − λ)²/4λ, for the mean relaxation energy λ, where the two are within twofold. A capture is inverted if it releases more than the final charge's relaxation energy. Light's energies are vertical ones, between the level and that band's edge. They're given where they lie in the gap and both charges keep the carrier on the defect, and don't show that it glows. A width is at half height, for a Gaussian. It takes one vibration along the line for all those in the cell, and so is narrower than they would give wherever soft and stiff ones both take part. A cross-section is for direct capture by many phonons alone, into one final structure, and is the coefficient over √(3kT/m), with the density-of-states mass. It leaves out capture through excited or hydrogen-like states, other vibrations, Auger capture and light, so a real one can be far larger. The carrier is taken to be in its band, though many oxides trap holes by themselves. A host's atom between the sites, with an empty site beside it, has sometimes just swung aside by about 1 Å, with its bonds whole. A small v is a vacancy.", "notes_with_values_in_HSE06_unless_they_name_another_method": ["In this host HSE06 traps a hole with no defect, about 0.12 eV from its band's edge. So a defect binds one only by as much as its level is deeper than that.", "Some of these results are doubtful; see the notes after them."], "band_gap_eV": {"HSE06": 2.6, "DD-r²SCAN": 3.52, "HISS": 3.55, "r²SCAN": 1.67}, "level_above_valence_band_eV": {"HSE06": 1.8, "DD-r²SCAN": 2.11, "HISS": 2.11, "r²SCAN": 1.24}, "distance_between_the_minima_u½Å": {"HSE06": 1.67, "DD-r²SCAN": 1.69, "HISS": 1.74, "r²SCAN": 1.58}, "longest_move_of_an_atom_Å": {"HSE06": 0.13, "DD-r²SCAN": 0.13, "HISS": 0.13, "r²SCAN": 0.13}, "part_of_each_relaxation_energy_from_ions_beyond_the_cell_eV": 0.22, "states": [{"charge": 2, "net_spin_μB": 2, "structure_in_HSE06": "One Re lies on a 6-fold site of In, with 6 O at 1.95 to 2.03 Å.", "relaxation_energy_eV": {"HSE06": 0.9, "DD-r²SCAN": 0.96, "HISS": 1.03, "r²SCAN": 0.78}, "phonon_energy_meV": {"HSE06": 47, "DD-r²SCAN": 49, "HISS": 49, "r²SCAN": 46}, "Huang_Rhys_factor": {"HSE06": 18.0, "DD-r²SCAN": 18.0, "HISS": 20.0, "r²SCAN": 15.0}}, {"charge": 1, "net_spin_μB": 3, "structure_in_HSE06": "One Re lies on a 6-fold site of In, with 6 O at 2.05 Å.", "relaxation_is_a_rough_one_from_an_extended_curve_in": "r²SCAN", "relaxation_energy_eV": {"HSE06": 0.94, "DD-r²SCAN": 1.0, "HISS": 1.07, "r²SCAN": 0.78}, "phonon_energy_meV": {"HSE06": 46, "DD-r²SCAN": 47, "HISS": 48, "r²SCAN": 45}, "Huang_Rhys_factor": {"HSE06": 19.0, "DD-r²SCAN": 20.0, "HISS": 21.0, "r²SCAN": 16.0}}], "electron_capture": {"reaction": "Re_In(+2) + e⁻ → Re_In(+1)", "centre": "attractive", "energy_released_eV": {"HSE06": 0.8, "DD-r²SCAN": 1.41, "HISS": 1.44, "r²SCAN": 0.43}, "barrier_rests_on_an_extended_curve_in": "DD-r²SCAN and r²SCAN", "barrier_on_the_curves_eV": {"HSE06": 0.01, "DD-r²SCAN": 0.04, "HISS": 0.03, "r²SCAN": 0.04}, "Marcus's_barrier_eV": {"HSE06": 0.0, "DD-r²SCAN": 0.05, "HISS": 0.04, "r²SCAN": 0.04}, "emitted_light_eV": {"DD-r²SCAN": 0.41, "HISS": 0.37}, "absorbed_light_that_frees_the_carrier_eV": {"HSE06": 1.71, "DD-r²SCAN": 2.37, "HISS": 2.47, "r²SCAN": 1.21}, "doubts_on_the_cross_section": "The coupling along the line is very weak, as it is where symmetry forbids it, so other vibrations, or a band just past the edge, may carry the capture. An attractive centre often captures much faster through its hydrogen-like states.", "direct_multiphonon_cross_section_at_300_K_cm²": {"HSE06": 9.7e-17, "DD-r²SCAN": 4.8e-17, "HISS": 6.3e-17, "r²SCAN": 2.2e-17}, "its_range_among_the_hybrids_in_decades": 0.3, "in_HSE06": {"coupling_eV_per_u½Å": 0.0015, "coupling_taken_at": "Re_In(+1)", "Sommerfeld_factor_at_300_K": 14.0, "coefficient_at_300_K_cm³_per_s": 2.4e-09, "cross_section_cm²": {"150 K": 2.1e-16, "450 K": 5.8e-17}, "its_activation_energy_near_300_K_eV": -0.03}}, "hole_capture": {"reaction": "Re_In(+1) + h⁺ → Re_In(+2)", "centre": "repulsive", "energy_released_eV": {"HSE06": 1.8, "DD-r²SCAN": 2.11, "HISS": 2.11, "r²SCAN": 1.24}, "barrier_rests_on_an_extended_curve_in": "HSE06, DD-r²SCAN, HISS and r²SCAN", "barrier_on_the_curves_eV": {"r²SCAN": 0.08}, "Marcus's_barrier_eV": {"HSE06": 0.21, "DD-r²SCAN": 0.32, "HISS": 0.27, "r²SCAN": 0.07}, "emitted_light_eV": {"HSE06": 0.9, "DD-r²SCAN": 1.15, "HISS": 1.08, "r²SCAN": 0.46}, "its_width_at_0_K_eV": {"HSE06": 0.48, "DD-r²SCAN": 0.5, "HISS": 0.52}, "absorbed_light_that_frees_the_carrier_eV": {"DD-r²SCAN": 3.11, "HISS": 3.18}, "doubts_on_the_cross_section": "With the coupling at Re_In(+1) instead, HSE06 gives 1.6e-24 cm². A point charge overstates the repulsion of so heavy or weakly screened a carrier.", "direct_multiphonon_cross_section_at_300_K_cm²": {"HSE06": 3e-23, "DD-r²SCAN": 1.9e-24, "HISS": 7.6e-24, "r²SCAN": 1.3e-21}, "its_range_among_the_hybrids_in_decades": 1.2, "in_HSE06": {"coupling_eV_per_u½Å": 0.012, "coupling_taken_at": "Re_In(+2)", "Sommerfeld_factor_at_300_K": 3.1e-06, "coefficient_at_300_K_cm³_per_s": 1.5e-16, "cross_section_cm²": {"150 K": "under 1e-24", "450 K": 4.9e-22}, "its_activation_energy_near_300_K_eV": 0.18}}, "agreement_between_methods": {"the_level_lies": {"in the gap's upper half": "HSE06, DD-r²SCAN, HISS and r²SCAN"}, "the_lower_barrier_on_the_curves_is": {"the electron's": "HSE06, DD-r²SCAN and HISS", "neither, within 0.05 eV or both too high": "r²SCAN"}, "the_electron's_capture_is": {"not inverted": "HSE06 and r²SCAN", "inverted": "DD-r²SCAN and HISS"}, "the_hole's_capture_is": {"inverted": "HSE06, DD-r²SCAN, HISS and r²SCAN"}, "range_of_λ_among_the_hybrids_as_percent_of_its_mean": 13}, "atoms_in_HSE06": {"orbital_that_takes_the_carrier": "By Löwdin's projections at x = 0.5 and one k-point, which can make like atoms differ, it has 63% on Re1 (mostly d), 6% on O1 (mostly p) and 6% on O2 (mostly p), and 1% on the half of the atoms that is furthest from the defect.", "bonds_and_near_distances_that_change_most_Å_from_+2_to_+1": ["O1–In2 2.385 → 2.260", "In1–O2 2.384 → 2.260", "O3–In2 2.373 → 2.266", "In1–O4 2.372 → 2.265", "O1–Re1 1.946 → 2.045", "O2–Re1 1.947 → 2.045"], "columns": "atom | place at x = 0, in Å from the defect's middle | move to x = 1, in Å | moments at x = 0 and 1, in μB | Bader charges likewise", "nearest_atoms": ["Re1 | 0.00 0.00 0.00 | 0.00 0.00 0.00 | 1.52 2.37 | 2.67 2.33", "O1 | 1.21 -0.77 1.32 | 0.07 -0.11 0.01 | 0.04 0.06 | -1.24 -1.28", "O2 | -1.21 0.77 -1.31 | -0.07 0.11 -0.01 | 0.04 0.06 | -1.24 -1.28", "O3 | 0.79 -1.27 -1.26 | 0.09 -0.06 -0.02 | 0.05 0.06 | -1.25 -1.28", "O4 | -0.79 1.27 1.26 | -0.09 0.06 0.01 | 0.05 0.06 | -1.25 -1.28", "O5 | 1.32 1.28 -0.87 | 0.00 0.00 -0.02 | 0.06 0.06 | -1.26 -1.28", "O6 | -1.32 -1.28 0.87 | -0.01 0.00 0.02 | 0.06 0.06 | -1.26 -1.28", "In1 | -2.58 2.21 0.01 | 0.03 -0.01 0.00 | 0.00 0.02 | 1.97 1.97", "In2 | 2.58 -2.21 -0.01 | -0.03 0.01 0.00 | 0.00 0.02 | 1.97 1.97"]}, "curves_in_HSE06": {"columns": "x | Q in u½Å | the cell's energy in eV above its own minimum, of Re_In(+2) | of Re_In(+1). Brackets mark a point that the curve leaves out, as one charge's electrons are changing their state there or before it, and a dash one that wasn't obtained.", "points": ["-1.75 | -2.93 | 2.364 | –", "-1.31 | -2.19 | 1.412 | –", "-0.88 | -1.46 | 0.612 | –", "-0.44 | -0.73 | 0.149 | (1.144)", "0.00 | 0.00 | 0.000 | 0.717", "0.25 | 0.42 | 0.046 | 0.403", "0.50 | 0.84 | 0.180 | 0.179", "0.75 | 1.25 | 0.395 | 0.045", "1.00 | 1.67 | 0.680 | 0.000", "1.44 | 2.41 | (1.276) | 0.139", "1.92 | 3.21 | – | 0.599", "2.41 | 4.03 | – | 1.400", "2.92 | 4.89 | – | 2.601"]}, "host_crystal": {"primitive_cell_Å": ["5.0785 5.0785 5.0785", "5.0785 -5.0785 -5.0785", "-5.0785 5.0785 -5.0785"], "supercell_matrix": [[-1, 1, 0], [-1, -1, -2], [-1, -2, -1]], "nearest_image_Å": 14.4, "means_over_directions_in_r²SCAN": {"optical_permittivity": 4.31, "static_permittivity": 10.5, "mean_longitudinal_optical_phonon_meV": 70}, "masses_of_one_band_and_valley_in_HSE06": {"electron": {"density_of_states": 0.22, "harmonic_mean": 0.22}, "hole": {"density_of_states": 5.0, "harmonic_mean": 4.4}}}, "notes_on_the_results": {"notes_with_values_in_HSE06_unless_they_name_another_method": ["This Re_In(+2) lies 0.20 eV above the lowest that was found at that charge, which lies on site 2 of In's 2 kinds (6 O at a mean 2.19 Å in the crystal). The level between the two charges' lowest states, which needs a change of site, is at 2.00 eV from the valence band's edge."]}, "run_times": ["HSE06 relaxation and search for lower electronic states in our DFT code, 4 runs (160 atoms): 26 to 57 s each on one H100.", "HSE06 in our DFT code: both charges' relaxations, the points of both curves, and the searches for lower electronic states (160 atoms): 319 s on one H100.", "HSE06 relaxation of the perfect supercell, and band edges in the primitive cell, in our DFT code (160 atoms): 18 s on one H200.", "HSE06 electron–phonon couplings with the band edges in our DFT code (160 atoms): 321 s on one H100.", "DD-r²SCAN in our DFT code: both charges' relaxations, the points of both curves, and the searches for lower electronic states (160 atoms): 421 s on one H100.", "DD-r²SCAN relaxation of the perfect supercell, and band edges in the primitive cell, in our DFT code (160 atoms): 17 s on one H100.", "HISS in our DFT code: both charges' relaxations, the points of both curves, and the searches for lower electronic states (160 atoms): 430 s on one H100.", "HISS relaxation of the perfect supercell, and band edges in the primitive cell, in our DFT code (160 atoms): 38 s on one H200.", "r²SCAN in our DFT code: both charges' relaxations, the points of both curves, and the searches for lower electronic states (160 atoms): 1,449 s on 32 vCPUs (AMD EPYC 9755).", "r²SCAN relaxation of the perfect supercell, and band edges in the primitive cell, in our DFT code (160 atoms): 28 s on 32 vCPUs (AMD EPYC)."]}